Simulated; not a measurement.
{"formula": "CsRbSe5", "space_group": "Cm", "property": "band gap under pressure", "method": {"name": "r²SCAN+rVV10, from cells of slightly less and more volume with the shape and atoms relaxed, at 0 K", "program": "dft", "known_error": "In our tests of r²SCAN on nine mostly stiff crystals without moments, the gap's dE/d ln V was on average 1.0 eV from the measured one and its dE/dP 7 meV per GPa, though a soft crystal's error per GPa can be many times that."}, "notes": ["The remaining notes are on the crystal's structure and ground state.", "The gap in r²SCAN+rVV10 is typically 20 to 30% too narrow, by our tests."], "caution": "Some of these results are doubtful; see the notes after them.", "structure": {"cell": {"a": 11.301, "b": 8.588, "c": 5.172, "beta": 116.88}, "sites": [["Cs", "2a", 0, 0, 0], ["Rb", "2a", 0.3642, 0, 0.7259], ["Se", "2a", 0.6806, 0, 0.367], ["Se", "4b", 0.1037, 0.2788, 0.6216], ["Se", "4b", 0.2623, 0.2754, 0.1132]], "relaxed_in": "r²SCAN+rVV10", "starting_structure": "a calculated one from the Open Quantum Materials Database"}, "values": {"gap_slope_with_pressure_meV_per_GPa": -28.9, "gap_slope_with_log_volume_eV": 0.55, "least_direct_gap_slope_with_log_volume_eV": -0.46, "hydrostatic_bulk_modulus_GPa": 18.9}, "ground_state": {"method": "r²SCAN+rVV10", "program": "dft", "energy_above_hull_meV_per_atom": 13, "band_gap_eV": 1.13, "magnetic_order": "none"}, "notes_on_the_results": {"notes": ["With 2% less and more volume (steps of 0.02 in ln V), and the shape and atoms relaxed, the pressure changes by +0.40 and −0.35 GPa, which is a bulk modulus of 18.9 GPa. Each 1% of volume changes a by 0.24%, b by 0.33% and c by 0.27%, and the angles too.", "The r²SCAN+rVV10 gap changes by −12 meV when squeezed and by +9 meV when stretched, so dE/d ln V is 0.55 eV and dE/dP is −28.9 meV per GPa.", "The least direct gap changes by +8 meV when squeezed and by −10 meV when stretched, so its dE/d ln V is −0.46 eV and its dE/dP is 24.1 meV per GPa.", "A slope of under 1 eV in the volume is within the method's error, so even its sign is unsure."]}, "run_times": {"this_property": ["r²SCAN+rVV10 relaxation in a fixed cell, 7 runs (7 atoms, 180 k-points): from 18 s (3 steps) to 94 s (6 steps) on 16 vCPUs (Intel Xeon), summing to 6.1 min.", "r²SCAN+rVV10 single point with band energies, 3 runs (7 atoms, 45 k-points, bands at 35 k-points): 12 to 19 s each on 4 vCPUs (Intel Xeon), summing to 43 s.", "Together these used 1.7 vCPU-hours."]}}